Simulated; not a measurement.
{"title": "A matched pair for the selective deposition of Mo: MoCl₅, with SiMe₃(NMe₂) as the inhibitor, on nitrided Si and on SiO₂", "precursor": "MoCl₅ [molybdenum pentachloride]", "inhibitor": "SiMe₃(NMe₂) [(dimethylamino)trimethylsilane]", "co-reactant": "H₂ [hydrogen]", "series": ["Selective deposition: MoCl₅ [molybdenum pentachloride], after SiMe₃(NMe₂) [(dimethylamino)trimethylsilane], on two surfaces. The first is each member in turn, and the second is amorphous SiO₂ with 4.1 OH per nm²"], "method": "Plane-wave PAW DFT, on periodic slabs. Learned potentials quenched any glass and proposed the poses and paths, and r²SCAN+rVV10 refined the lowest, so it gives the structures, bond lengths and charges. The other functionals' energies are single points on those structures, with hybrids only where the slab has a gap. A lower pose or path may exist, and only a few sorts of first reaction were searched. On a layer those were up to three sorts at what is left of the surface, and one attack on the inhibitor.", "known_errors": "Such calculations failed our test of whether they predict a measured selectivity. A kinetic rule, which we fixed beforehand, turned their energies into a call of growth on one surface, on the other, or with no selectivity. It was right for 22 of 50 published cases (44%), where always saying “no selectivity” is right for 25. Of the 25 selective cases it got 6 and had 3 backwards, and it called 9 of the other 25 selective. Where all the functionals agreed it was right for 19 of 38. On 24 further cases it got 11, as does that same guess. This tests the slabs, the energies and that rule together, and says nothing of any one energy's accuracy. The simpler comparisons of rates that are given here weren't tested themselves, and neither they nor the methods' agreement should be read as a forecast of whether or where a film grows. Each surface is one small, ideal patch, which is taken to stay as it is. A rate is that of the most reactive site that was found, however scarce, so a face with few such sites can seem as reactive as one with many. Steps, grain boundaries, dirt, later reactions, the precursor's decomposition in the gas and the growth of nuclei are left out, so a ratio of first steps' rates isn't a film's selectivity. This method's transition states missed our check against measurements: r²SCAN+rVV10 put 18 of 19, mostly of small molecules on silicon and metals, lower against the gas than experiments do, and was off by 0.38 eV on average (76% of their mean size, or 3.7 decades in a rate at 250 °C), and rev-vdW-DF2 by 0.30 eV (59%). A second check judged r²SCAN+rVV10's mean errors by pass marks that we fixed beforehand. Its measurements are mostly of small molecules, and its desorptions mostly of weakly bound ones, near 200 K. The 55 free-energy barriers to desorption from metals were 22% off, mostly too high, which passes, but is no better than guessing one value for all (rev-vdW-DF2 was 30% off, mostly too low, and misses). Without Au and Ag r²SCAN+rVV10's error is 32%, which would miss. The 31 on bare oxides and graphite were 18% off, which passes (rev-vdW-DF2 was 29% off, and misses). The 20 prefactors of desorption were 1.5 decades off, mostly too high, which only just passes, but is no better than guessing one value for all. The 16 free-energy barriers to a first reaction on metals were 26% off, mostly too low, which misses (rev-vdW-DF2 was 26% off, mostly too low, and misses). The 14 free-energy barriers to a layer's decomposition on metals were 51% off, mostly too high, which misses, and is no better than guessing one value for all (rev-vdW-DF2 was 50% off, and misses). The worst was four times too high, in a perfect layer that left its fragments no free site, and 3 more layers gave no value. The 10 chances that a precursor reacts at a collision were 4.2 decades off, too high in 8, which misses, and is no better than guessing one value for all (rev-vdW-DF2 was 4.0 decades off, too high in 8, and misses). About half of those references are our estimates from the dose that saturates a face, whereas the calculation is for its best site. The 12 chances that H₂ or CH₄ reacts at a collision with a metal were 1.6 decades off, too high in 12, which passes (rev-vdW-DF2 was 1.0 decades off, too high in 10, and passes). The 43 full layers' densities were 27% off, which misses. On metals the outcome was right for 42 of 43 molecules that react on heating, and 18 of 27 that leave whole, which misses. Another 5 of its slowest cases hadn't ended. No rate was checked for a precursor of Mo, Ru or Hf, on a native oxide, or for any precursor on a layer. The SiO₂ slab isn't in its lowest form. The values here count from the slab as it was prepared, unless they say otherwise.", "definitions": "Energies are electronic ones, in eV, with no zero-point term. A binding energy, a top and a reaction energy count from the surface and the molecule apart, and are negative where they lie lower. A reaction's top is its highest saddle, or what stands in for one, and its products may lie higher still. Its barrier is that top above the whole molecule's bound state, as it's given. No barrier was searched between that state and the gas or a path's start, so the desorption barrier is taken as the binding's size. A reaction's values are those of the site where its path was followed, and its product may lie lower at another. A table of the fastest reaction's rates takes each method's own fastest at each temperature. But on a layer each reaction's way in from the gas was followed too, and gives the top where it's the harder step. A layer's loss counts from the intact layer, with any co-reactant apart. It's that of one of the better-held molecules, so a weaker one may go sooner, and the last ones later. A method that has no value for it is given r²SCAN+rVV10's in the fates. Those and the uptakes are a freshly dosed layer's, before any co-reactant. A star marks what is bound to the surface, and ·H a molecule or ligand that has taken up a hydrogen.", "rates": {"about": "Rates are by transition-state theory, from each named method's energies on r²SCAN+rVV10's structures, with a value for each temperature. The spread is the range of the methods' logarithms. rev-vdW-DF2 and optB88-vdW are close kin, so their agreement shows little. Gases are ideal, with their translation, rigid rotation, symmetry number and spin. Calculated vibrations are r²SCAN+rVV10's harmonic ones, of the whole molecule and of the surface's light atoms that it engages. A small imaginary one counts as real, and any under 50 cm⁻¹ is raised to that. Vibrations from the clean face are r²SCAN+rVV10's harmonic ones for the same sort of state without the inhibitor, so they leave out any entropy that crowding takes. Estimated vibrations come from a rule of ours, which turns a gas's rigid motions into soft vibrations and is fitted to calculated ones, so their prefactors are only typical ones. On 919 calculated states, most of them outside that fit, it misses the free energy's thermal part by 12% on average (about 13-fold in a rate at 280 °C), and by far more with bulky ligands, so it's shifted to match a like calculated state where there is one. Every site is taken to cover 0.2 nm², to match the calculated one, to ignore its neighbours and to trap each molecule that strikes it while it's empty. Desorption follows from that by detailed balance. “At once” marks a constant over kT/h, about 10¹³ s⁻¹, where this theory fails and no spread is given. A reaction's rate is how fast an unreacted site is converted for good, if that were its only reaction. A product can fall back until its by-product leaves, or until a further step uses it up, which is assumed to take a second. Only the time that a site spends unreacted is counted, so a rate can exceed that step's. A layer's group that leaves as a molecule counts as lost only once it's in the gas. The rate includes the wait for a molecule, so it can't exceed the collisions, and methods that all reach that limit may still differ on the barrier. Tunnelling, other conformers and a weakly bound molecule's free gliding are left out, so the spread isn't the whole error. These are single steps on an ideal face, and not rates of growth.", "celsius": [250, 400, 550], "pressures_Pa": {"inhibitor": 100, "co-reactant": 100}}, "surfaces": {"nitrided Si": {"is": "Si(100)-(2×1), with one NH₂ and one H on each dimer, and every NH₂ on the same side of the row", "slab's_band_edges_from_the_vacuum_eV": {"r²SCAN+rVV10": {"highest_filled": -4.52, "lowest_empty": -3.01}, "HSE06-D3(BJ)": {"highest_filled": -4.82, "lowest_empty": -2.85}}}, "SiO₂": {"is": "amorphous SiO₂ with 4.1 OH per nm²", "note": "This is one patch of 1.5 nm² of one glass, whose sites differ from each other and from other patches'. It has strained small rings, and hollows about 5 Å deep.", "slab's_band_edges_from_the_vacuum_eV": {"r²SCAN+rVV10": {"highest_filled": -8.15, "lowest_empty": -1.93}, "HSE06-D3(BJ)": {"highest_filled": -9.09, "lowest_empty": -1.75}}}}, "precursor_on_the_clean_surfaces": {"nitrided Si": {"cell": "1.18 nm², 88 atoms before the gas, 2×2 k-points and 510 eV", "doubts": ["Some of these results are doubtful; see the notes after them."], "whole_molecule": "No adsorbed state in which it stays whole is given.", "fastest_reaction_by_r²SCAN+rVV10_at_400_C": {"equation": "N–H* + MoCl₅ → N–MoCl₄* + HCl", "doubts": ["Some of these results are doubtful; see the notes after them."], "sort": "exchange of its Cl with the face's N–H", "lengths_at_its_top_Å": {"N–H, parting": 1.36, "Mo–Cl, parting": 2.32, "Mo–N, forming": 2.12}, "top_eV": {"r²SCAN+rVV10": -1.23, "rev-vdW-DF2": -1.14, "optB88-vdW": -1.27, "HSE06-D3(BJ)": -1.32, "spread": "0.18 eV (15%)"}, "reaction_energy_with_the_by_product_in_the_gas_eV": {"r²SCAN+rVV10": -0.58, "rev-vdW-DF2": -0.53, "optB88-vdW": -0.65, "HSE06-D3(BJ)": -0.65, "spread": "0.12 eV (21%)"}, "desorption_barrier_of_the_by_product_eV": {"r²SCAN+rVV10": 1.05, "rev-vdW-DF2": 0.7, "optB88-vdW": 0.77, "HSE06-D3(BJ)": 1.54, "spread": "0.84 eV (80%)"}, "vibrations": "calculated", "notes_on_the_results": {"doubts": ["A stretch of its way has no located saddle, and a higher one may lie there.", "One of its bonds parts where no saddle was located, so its saddle is that of another stage.", "Bonds other than its own changed too, and the energies include that.", "At its path's end the HCl has given its proton to another atom, so its desorption energy includes its forming again."]}}, "other_reactions": [{"equation": "Si–H* + MoCl₅ → Si–Cl* + MoHCl₄", "r²SCAN+rVV10": {"top_eV": -0.61, "reaction_energy_with_the_by_product_in_the_gas_eV": -0.28}}, {"equation": "MoCl₅ → MoCl₅*, with new covalent bonds", "r²SCAN+rVV10": {"top_eV": -0.58, "reaction_energy_eV": -1.59}, "notes_on_the_results": {"doubts": ["At 400 °C its product mostly falls back."]}}], "notes_on_the_results": {"doubts": ["No bound state is given, since the lowest pose that seemed whole has one or more of its halogens bonded to the face, and so has reacted."]}}, "SiO₂": {"cell": "1.45 nm², 101 atoms before the gas, 1×1 k-points and 540 eV", "whole_molecule": {"held_by": "1 bond between its Mo and the face's O and 1 hydrogen bond between its Cl and the face's H", "shortest_distances_Å": {"its Mo to the face's O": 2.28, "its Cl to the face's H": 2.11}, "bader_charge_of_the_bound_molecule_e": -0.04, "binding_energy_eV": {"r²SCAN+rVV10": -1.08, "rev-vdW-DF2": -0.9, "optB88-vdW": -1.18, "HSE06-D3(BJ)": -1.15, "spread": "0.28 eV (26%)"}, "vibrations": "calculated", "desorption": {"log10_prefactor_per_second_at_400_C": 17.6, "log10_rate_constant_per_second": {"r²SCAN+rVV10": [8.3, 10.4, 11.7], "rev-vdW-DF2": [11.7, 12.8], "optB88-vdW": [7.4, 9.7, 11.1], "HSE06-D3(BJ)": [7.6, 9.9, 11.3]}}}, "fastest_reaction_by_r²SCAN+rVV10_at_400_C": {"equation": "O–H* + MoCl₅ → O–MoCl₄* + HCl", "doubts": ["Some of these results are doubtful; see the notes after them."], "sort": "exchange of its Cl with the face's O–H", "lengths_at_its_top_Å": {"O–H, parting": 1.83, "H–Cl, forming": 1.31, "Mo–O, forming": 1.96}, "barrier_eV": {"r²SCAN+rVV10": 0.66, "rev-vdW-DF2": 0.6, "optB88-vdW": 0.56, "HSE06-D3(BJ)": 0.64, "spread": "0.10 eV (15%)"}, "top_eV": {"r²SCAN+rVV10": -0.41, "rev-vdW-DF2": -0.31, "optB88-vdW": -0.62, "HSE06-D3(BJ)": -0.51, "spread": "0.31 eV (76%)"}, "reaction_energy_with_the_by_product_in_the_gas_eV": {"r²SCAN+rVV10": -0.2, "rev-vdW-DF2": -0.15, "optB88-vdW": -0.4, "HSE06-D3(BJ)": -0.35, "spread": "0.25 eV (125%)"}, "the_same_with_the_product_settled_to_a_lower_form_which_the_rates_do_not_use_eV": {"r²SCAN+rVV10": -0.67, "rev-vdW-DF2": -0.5, "optB88-vdW": -0.65, "HSE06-D3(BJ)": -0.72, "spread": "0.22 eV (33%)"}, "desorption_barrier_of_the_by_product_eV": {"r²SCAN+rVV10": 0.34, "rev-vdW-DF2": 0.31, "optB88-vdW": 0.4, "HSE06-D3(BJ)": 0.37, "spread": "0.09 eV (26%)"}, "vibrations": "calculated", "log10_prefactor_per_second_at_400_C": 13.3, "notes_on_the_results": {"doubts": ["Another proposed path, which might be lower, came to nothing in DFT."]}}, "other_reactions": [{"equation": "MoCl₅ → MoCl₄* + Cl*", "no_result": "DFT followed it, but its top, its product or its rate was unsound, so its values are left out. As calculated it wasn't clearly faster than those that are given, though it might be."}]}}, "inhibitor_on_the_clean_surfaces": {"nitrided Si": {"cell": "1.18 nm², 88 atoms before the gas, 2×2 k-points and 510 eV", "whole_molecule": {"held_by": "no bond or hydrogen bond, going by distances", "shortest_distances_Å": {"its N to the face's H": 2.54}, "binding_energy_eV": {"r²SCAN+rVV10": -0.55, "rev-vdW-DF2": -0.49, "optB88-vdW": -0.69, "HSE06-D3(BJ)": -0.61, "ωB97M-V": -0.62, "spread": "0.20 eV (36%)"}, "vibrations": "calculated", "desorption": {"log10_rate_constant_per_second": {"r²SCAN+rVV10": ["at once", "at once", "at once"], "rev-vdW-DF2": ["at once", "at once", "at once"], "optB88-vdW": [11.7, 12.9, "at once"], "HSE06-D3(BJ)": [12.4, "at once", "at once"], "ωB97M-V": [12.3, "at once", "at once"]}}}, "fastest_reaction_by_r²SCAN+rVV10_at_400_C": {"equation": "N–H* + SiMe₃(NMe₂) → N–SiMe₃* + HNMe₂", "sort": "exchange of its NMe₂ with the face's N–H", "lengths_at_its_top_Å": {"N–H, parting": 1.65, "H–N, forming": 1.08, "Si–N, forming": 2.42}, "barrier_eV": {"r²SCAN+rVV10": 1.26, "rev-vdW-DF2": 1.19, "optB88-vdW": 1.25, "HSE06-D3(BJ)": 1.31, "ωB97M-V": 1.35, "spread": "0.16 eV (13%)"}, "top_eV": {"r²SCAN+rVV10": 0.71, "rev-vdW-DF2": 0.7, "optB88-vdW": 0.57, "HSE06-D3(BJ)": 0.7, "ωB97M-V": 0.73, "spread": "0.16 eV (23%)"}, "reaction_energy_with_the_by_product_in_the_gas_eV": {"r²SCAN+rVV10": -0.34, "rev-vdW-DF2": -0.31, "optB88-vdW": -0.4, "HSE06-D3(BJ)": -0.45, "ωB97M-V": -0.4, "spread": "0.14 eV (41%)"}, "desorption_barrier_of_the_by_product_eV": {"r²SCAN+rVV10": 0.4, "rev-vdW-DF2": 0.39, "optB88-vdW": 0.51, "HSE06-D3(BJ)": 0.43, "ωB97M-V": 0.44, "spread": "0.12 eV (30%)"}, "vibrations": "calculated", "log10_prefactor_per_second_at_400_C": 10.6}, "log10_rate_of_the_fastest_reaction_per_site_per_second": {"r²SCAN+rVV10": [-9.1, -7.4, -6.3], "rev-vdW-DF2": [-9.0, -7.3, -6.2], "optB88-vdW": [-7.7, -6.3, -5.4], "HSE06-D3(BJ)": [-8.9, -7.3, -6.2], "ωB97M-V": [-9.3, -7.5, -6.4], "spread": [1.6, 1.2, 1.0]}, "other_reactions": [{"equation": "Si–H* + SiMe₃(NMe₂) → Si–SiMe₃* + HNMe₂", "doubts": ["Some of these results are doubtful; see the notes after them."], "r²SCAN+rVV10": {"top_eV": 0.79, "reaction_energy_with_the_by_product_in_the_gas_eV": 0.09}, "notes_on_the_results": {"doubts": ["A stretch of its way has no located saddle, and a higher one may lie there.", "One of its bonds parts where no saddle was located, so its saddle is that of another stage."]}}, {"equation": "Si–H* + SiMe₃(NMe₂) → Si–NMe₂* + SiHMe₃", "doubts": ["Some of these results are doubtful; see the notes after them."], "r²SCAN+rVV10": {"top_eV": 0.94, "reaction_energy_with_the_by_product_in_the_gas_eV": 0.07}, "notes_on_the_results": {"doubts": ["Its saddle is DFT's version of a proposed path's top, and wasn't joined to the reactants and the product, so a higher one may lie on the way."]}}]}, "SiO₂": {"cell": "1.45 nm², 101 atoms before the gas, 1×1 k-points and 540 eV", "whole_molecule": {"held_by": "1 hydrogen bond between its N and the face's H", "shortest_distances_Å": {"its N to the face's H": 1.61}, "its_most_stretched_bond": "Si–N, by 3%", "bader_charge_of_the_bound_molecule_e": 0.12, "binding_energy_eV": {"r²SCAN+rVV10": -1.08, "rev-vdW-DF2": -1.06, "optB88-vdW": -1.3, "HSE06-D3(BJ)": -1.18, "ωB97M-V": -1.06, "spread": "0.24 eV (22%)"}, "vibrations": "calculated", "desorption": {"log10_prefactor_per_second_at_400_C": 18.2, "log10_rate_constant_per_second": {"r²SCAN+rVV10": [8.8, 10.9, 12.2], "rev-vdW-DF2": [9.0, 11.1, 12.4], "optB88-vdW": [6.7, 9.3, 10.9], "HSE06-D3(BJ)": [7.9, 10.2, 11.7], "ωB97M-V": [9.1, 11.1, 12.4], "spread": [2.4, 1.8, 1.5]}}}, "fastest_reaction_by_r²SCAN+rVV10_at_400_C": {"equation": "O–H* + SiMe₃(NMe₂) → O–SiMe₃* + HNMe₂", "doubts": ["Some of these results are doubtful; see the notes after them."], "sort": "exchange of its NMe₂ with the face's O–H", "lengths_at_its_top_Å": {"O–H, parting": 2.16, "H–N, forming": 1.02, "Si–O, forming": 1.93}, "barrier_eV": {"r²SCAN+rVV10": 0.45, "rev-vdW-DF2": 0.48, "optB88-vdW": 0.43, "HSE06-D3(BJ)": 0.54, "ωB97M-V": 0.38, "spread": "0.16 eV (36%)"}, "top_eV": {"r²SCAN+rVV10": -0.64, "rev-vdW-DF2": -0.59, "optB88-vdW": -0.87, "HSE06-D3(BJ)": -0.64, "ωB97M-V": -0.68, "spread": "0.28 eV (44%)"}, "reaction_energy_with_the_by_product_in_the_gas_eV": {"r²SCAN+rVV10": -0.99, "rev-vdW-DF2": -0.92, "optB88-vdW": -1.02, "HSE06-D3(BJ)": -1.01, "ωB97M-V": -1.0, "spread": "0.10 eV (10%)"}, "desorption_barrier_of_the_by_product_eV": {"r²SCAN+rVV10": 0.51, "rev-vdW-DF2": 0.47, "optB88-vdW": 0.66, "HSE06-D3(BJ)": 0.54, "ωB97M-V": 0.54, "spread": "0.19 eV (37%)"}, "vibrations": "calculated", "log10_prefactor_per_second_at_400_C": 12.1, "notes_on_the_results": {"doubts": ["An approximate top stands in for its transition state, so its rate is rough.", "Its top is a saddle that a separate search of ours found, and wasn't converged again here."]}}, "log10_rate_of_the_fastest_reaction_per_site_per_second": {"r²SCAN+rVV10": [3.3, 2.4, 1.7], "rev-vdW-DF2": [2.8, 2.0, 1.4], "optB88-vdW": [5.1, 4.1, 3.2], "HSE06-D3(BJ)": [3.3, 2.3, 1.7], "ωB97M-V": [3.7, 2.6, 2.0], "spread": [2.3, 2.1, 1.8]}}}, "inhibitor_layers": {"nitrided Si": {"no_layer": "No layer was built, since by r²SCAN+rVV10 the whole molecule leaves within a second even at 100 °C, and no reaction that was found would leave a lasting product within an hour at 1 kPa and up to 400 °C."}, "SiO₂": {"form": "a layer of SiC₃H₉ from SiMe₃(NMe₂), held by Si–O bonds, in place of some of the face's H (SiMe₃(NMe₂) + H* → SiC₃H₉* + C₂H₇N)", "molecules_in_the_cell": 4, "molecules_per_nm2": 2.8, "height_Å": 3.1, "bonds_to_the_face": {"Si–O": {"for_each_molecule": 1.0, "mean_Å": 1.67}}, "share_of_the_face_hidden_from_above": 0.79, "widest_opening_from_above_Å": 3.2, "widest_opening_with_one_missing_Å": 5.1, "face's_protons_left_in_the_cell": {"O–H": 2}, "energy_of_adding_the_first_eV": {"r²SCAN+rVV10": -1.06, "rev-vdW-DF2": -0.97, "optB88-vdW": -1.11, "HSE06-D3(BJ)": -1.12, "ωB97M-V": -1.06, "spread": "0.15 eV (14%)"}, "loss_by_heat": {"equation": "C₃H₉OSi* + H* → C₃H₁₀OSi", "doubts": ["Some of these results are doubtful; see the notes after them."], "top_eV": {"r²SCAN+rVV10": 1.49, "rev-vdW-DF2": 1.39, "optB88-vdW": 1.46, "HSE06-D3(BJ)": 1.59, "ωB97M-V": 1.52, "spread": "0.20 eV (13%)"}, "reaction_energy_with_the_by_product_in_the_gas_eV": {"r²SCAN+rVV10": 2.16, "rev-vdW-DF2": 1.95, "optB88-vdW": 2.21, "HSE06-D3(BJ)": 2.31, "ωB97M-V": 2.17, "spread": "0.36 eV (17%)"}, "vibrations": "calculated and estimated", "log10_rate_per_molecule_per_second": {"r²SCAN+rVV10": [-1.4, 2.0, 4.1], "rev-vdW-DF2": [-0.4, 2.7, 4.7], "optB88-vdW": [-1.5, 2.2, 4.3], "HSE06-D3(BJ)": [-2.5, 1.3, 3.5], "ωB97M-V": [-1.7, 1.8, 3.9], "spread": [2.1, 1.4, 1.2]}, "notes_on_the_results": {"doubts": ["Its top has no imaginary vibration among the atoms that were moved, so it's very flat, or needs more of the face to move.", "A path with a saddle 0.28 eV lower was passed over, for its poorer product or its other stages.", "The step C₃H₉OSi* + H* → C₃H₁₀OSi uses up a cell's 2 remaining acidic H, so by itself it can take at most 2 of its 4 molecules, and only thins the layer.", "The layer is crowded, in that its weakest molecule gains 0.4 eV less than a lone one in r²SCAN+rVV10. Any one molecule's loss can relieve that, so a fast loss may only thin the layer."]}}, "loss_by_H₂": {"equation": "C₃H₉Si* + H₂ → C₃H₁₀Si + H*", "doubts": ["Some of these results are doubtful; see the notes after them."], "top_eV": {"r²SCAN+rVV10": 2.46, "rev-vdW-DF2": 2.38, "optB88-vdW": 2.44, "HSE06-D3(BJ)": 2.45, "ωB97M-V": 2.59, "spread": "0.21 eV (9%)"}, "reaction_energy_with_the_by_product_in_the_gas_eV": {"rev-vdW-DF2": 1.13, "optB88-vdW": 1.4, "HSE06-D3(BJ)": 1.21, "ωB97M-V": 1.29}, "vibrations": "calculated", "log10_rate_per_molecule_per_second": {"rev-vdW-DF2": [-19.4, -14.2, -10.9], "optB88-vdW": [-20.0, -14.7, -11.3], "HSE06-D3(BJ)": [-14.7, -11.3], "ωB97M-V": [-21.4, -15.8, -12.2]}, "notes_on_the_results": {"doubts": ["The layer is crowded, in that its weakest molecule gains 0.4 eV less than a lone one in r²SCAN+rVV10. Any one molecule's loss can relieve that, so a fast loss may only thin the layer."]}}}}, "precursor_on_a_full_layer": {"SiO₂": {"note": "These take the layer as given, though r²SCAN+rVV10 doesn't show it to stay at 400 or 550 °C.", "cell": "1.45 nm², with 149 atoms in the slab and its layer, 1×1 k-points and a cutoff of 540 eV", "not_searched": ["The clean face's reaction MoCl₅ → MoCl₄* + Cl* wasn't searched here."], "whole_molecule": {"held_by": "no bond or hydrogen bond, going by distances", "shortest_distances_Å": {"its Cl to an inhibitor's H": 2.87}, "height_of_its_Mo_above_the_undisturbed_layer's_highest_heavy_atom_Å": 1.3, "bader_charge_of_the_bound_molecule_e": -0.01, "binding_energy_eV": {"r²SCAN+rVV10": -0.56, "rev-vdW-DF2": -0.51, "optB88-vdW": -0.76, "HSE06-D3(BJ)": -0.73, "spread": "0.25 eV (45%)"}, "vibrations": "estimated", "desorption": {"log10_rate_constant_per_second": {"r²SCAN+rVV10": [12.5, "at once", "at once"], "rev-vdW-DF2": [13.0, "at once", "at once"], "optB88-vdW": [10.6, 12.0, 12.8], "HSE06-D3(BJ)": [10.9, 12.2, 12.9], "spread": [2.4, null, null]}}}, "fastest_reaction_by_r²SCAN+rVV10_at_400_C": {"equation": "O–[C₃H₉Si]* + MoCl₅ → O–MoCl₄* + [C₃H₉Si]Cl, where the inhibitor's group is in square brackets", "sort": "an attack across the Si–O bond that anchors the inhibitor", "lengths_at_its_top_Å": {"Si–O, parting": 2.84, "Si–Cl, forming": 3.61, "Mo–O, forming": 1.97}, "barrier_eV": {"r²SCAN+rVV10": 1.67, "rev-vdW-DF2": 1.73, "optB88-vdW": 1.61, "HSE06-D3(BJ)": 1.74, "spread": "0.13 eV (8%)"}, "top_eV": {"r²SCAN+rVV10": 1.11, "rev-vdW-DF2": 1.22, "optB88-vdW": 0.86, "HSE06-D3(BJ)": 1.01, "spread": "0.36 eV (32%)"}, "reaction_energy_with_the_by_product_in_the_gas_eV": {"r²SCAN+rVV10": 0.11, "rev-vdW-DF2": 0.23, "optB88-vdW": 0.24, "HSE06-D3(BJ)": 0.0, "spread": "0.24 eV (218%)"}, "desorption_barrier_of_the_by_product_eV": {"r²SCAN+rVV10": 0.28, "rev-vdW-DF2": 0.19, "optB88-vdW": 0.57, "HSE06-D3(BJ)": 0.31, "spread": "0.38 eV (136%)"}, "vibrations": "estimated", "log10_prefactor_per_second_at_400_C": 12.2}, "log10_rate_of_the_fastest_reaction_per_site_per_second": {"r²SCAN+rVV10": [-12.0, -9.5, -7.8], "rev-vdW-DF2": [-13.1, -10.3, -8.5], "optB88-vdW": [-9.6, -7.6, -6.3], "HSE06-D3(BJ)": [-11.1, -8.7, -7.2], "spread": [3.5, 2.7, 2.2]}, "other_reactions": [{"equation": "O–H* + MoCl₅ → O–MoCl₄* + HCl", "doubts": ["Some of these results are doubtful; see the notes after them."], "r²SCAN+rVV10": {"top_eV": 1.68, "reaction_energy_with_the_by_product_in_the_gas_eV": 0.57}, "notes_on_the_results": {"doubts": ["Its saddle wasn't followed down to the reactants and the products."]}}]}}, "precursor_on_a_layer_with_one_molecule_missing": {"SiO₂": {"note": "These take the layer as given, though r²SCAN+rVV10 doesn't show it to stay at 400 or 550 °C.", "cell": "1.45 nm², with 137 atoms in the slab and its layer, 1×1 k-points and a cutoff of 540 eV", "not_searched": ["The clean face's reaction MoCl₅ → MoCl₄* + Cl* wasn't searched here."], "whole_molecule": {"held_by": "no bond or hydrogen bond, going by distances", "shortest_distances_Å": {"its Cl to the face's Si": 3.53}, "height_of_its_Mo_above_the_undisturbed_layer's_highest_heavy_atom_Å": 0.4, "bader_charge_of_the_bound_molecule_e": 0.0, "binding_energy_eV": {"r²SCAN+rVV10": -0.66, "rev-vdW-DF2": -0.58, "optB88-vdW": -0.86, "HSE06-D3(BJ)": -0.81, "spread": "0.28 eV (42%)"}, "vibrations": "estimated", "desorption": {"log10_prefactor_per_second_at_400_C": 16.5, "log10_rate_constant_per_second": {"r²SCAN+rVV10": [11.6, 12.7, "at once"], "rev-vdW-DF2": [12.4, "at once", "at once"], "optB88-vdW": [9.6, 11.2, 12.2], "HSE06-D3(BJ)": [10.1, 11.6, 12.5], "spread": [2.8, null, null]}}}, "fastest_reaction_by_r²SCAN+rVV10_at_400_C": {"equation": "O–H* + MoCl₅ → O–MoCl₄* + HCl", "sort": "exchange of its Cl with the face's O–H", "lengths_at_its_top_Å": {"O–H, parting": 1.31, "H–Cl, forming": 1.47, "Mo–O, forming": 1.99}, "barrier_eV": {"r²SCAN+rVV10": 0.84, "rev-vdW-DF2": 0.98, "optB88-vdW": 0.98, "HSE06-D3(BJ)": 1.0, "spread": "0.16 eV (19%)"}, "top_eV": {"r²SCAN+rVV10": 0.18, "rev-vdW-DF2": 0.41, "optB88-vdW": 0.12, "HSE06-D3(BJ)": 0.19, "spread": "0.29 eV (161%)"}, "reaction_energy_with_the_by_product_in_the_gas_eV": {"r²SCAN+rVV10": 0.12, "rev-vdW-DF2": 0.32, "optB88-vdW": 0.11, "HSE06-D3(BJ)": 0.03, "spread": "0.29 eV (242%)"}, "vibrations": "calculated and from the clean face and estimated", "log10_prefactor_per_second_at_400_C": 12.1, "notes_on_the_results": {"doubts": ["In DFT its products didn't keep the equation's bonds while they lay together on the surface, so only their energy apart is given."]}}, "log10_rate_of_the_fastest_reaction_per_site_per_second": {"r²SCAN+rVV10": [-2.1, -1.8, -1.5], "rev-vdW-DF2": [-4.3, -3.5, -3.0], "optB88-vdW": [-1.5, -1.3, -1.2], "HSE06-D3(BJ)": [-2.2, -1.9, -1.6], "spread": [2.8, 2.2, 1.8]}, "other_reactions": [{"equation": "O–[C₃H₉Si]* + MoCl₅ → O–MoCl₄* + [C₃H₉Si]Cl, where the inhibitor's group is in square brackets", "doubts": ["Some of these results are doubtful; see the notes after them."], "r²SCAN+rVV10": {"top_eV": 1.19, "reaction_energy_with_the_by_product_in_the_gas_eV": -0.05}, "notes_on_the_results": {"doubts": ["Its saddle wasn't followed down to the reactants and the products."]}}]}}, "comparison": {"about": "These are calculated steps on ideal slabs, and no forecast of whether or where a film grows, even where the methods agree. A rule that we built on such steps called 22 of 50 published cases of selective deposition rightly (44%), where always saying “no selectivity” gets 25. What follows comes from the same states as the rates above. The precursor's uptake is how often an empty site gains it for at least a second. Where the bound molecule stays that long, every collision is assumed to count, less any that a calculated saddle before that state turns back. Otherwise it's the collisions times the chance of its likeliest reaction that leaves its central atom there. It has a range where a product can fall back or carry that atom off, or where the whole molecule, if it ignored its neighbours, would fill most sites but leaves within a second, as the further step that uses that state up takes a second or no time. Where r²SCAN+rVV10 has a by-product leave within that second, its calculated exit is the further step, and gives no range. By our own criterion the inhibitor stays where a lone molecule takes the layer's form within 100 s at 100 Pa, and then can't return to the gas within a second. A form that loses an H to a metal, or an acidic one to a bare metallic nitride's N or a metal's adsorbed O (whose hop to the metal is assumed), stays instead unless it's over 0.2 eV uphill in free energy, with that H adsorbed or gone as H₂ at 0.1 Pa, and always where we lack the H's energy. The layer is then taken to be complete, unless heat removes one of its molecules, or takes one over the top of a scission on a metal (other than a β hydrogen's), within a second, which may only thin it, and the precursor then has no rate. Nor has it where a form that wouldn't last crosses such a top, or loses one of two fragments other than H, sooner than it returns to the gas. Otherwise, where no form stays the surface is taken to be clean, though a few molecules may still break there, and where only another form does, whose layer wasn't calculated, the precursor has no rate. A layer is full by our own cut-off on what a further molecule gains, and a missing molecule's site is as it was before the inhibitor came. Further bonds, cross-links and reactions of a molecule's leftover ligands are left out, and only a few sorts of loss were searched. A form that has given off a by-product is assumed not to return, though on a hydroxylated oxide it might, by taking a neighbouring OH's proton.", "the_inhibitor's_fate": {"nitrided Si": {"r²SCAN+rVV10": ["reacts too slowly to stay", "reacts too slowly to stay", "reacts too slowly to stay"], "rev-vdW-DF2": ["reacts too slowly to stay", "reacts too slowly to stay", "reacts too slowly to stay"], "optB88-vdW": ["reacts too slowly to stay", "reacts too slowly to stay", "reacts too slowly to stay"], "HSE06-D3(BJ)": ["reacts too slowly to stay", "reacts too slowly to stay", "reacts too slowly to stay"], "ωB97M-V": ["reacts too slowly to stay", "reacts too slowly to stay", "reacts too slowly to stay"]}, "SiO₂": {"r²SCAN+rVV10": ["stays", "is thinned by heat", "is thinned by heat"], "rev-vdW-DF2": ["stays", "is thinned by heat", "is thinned by heat"], "optB88-vdW": ["stays", "is thinned by heat", "is thinned by heat"], "HSE06-D3(BJ)": ["stays", "is thinned by heat", "is thinned by heat"], "ωB97M-V": ["stays", "is thinned by heat", "is thinned by heat"]}}, "log10_of_the_precursor's_uptake_on_nitrided Si_over_that_on_SiO₂": {"without the inhibitor": {"r²SCAN+rVV10": [1.0, 1.8, 2.2], "rev-vdW-DF2": [2.0, 2.5, 2.8], "optB88-vdW": [0.0, 0.4, 1.0], "HSE06-D3(BJ)": [0.3, 1.1, 1.6], "spread": [2.0, 2.1, 1.8]}}, "at_400_C": {"the inhibitor": "By r²SCAN+rVV10, on nitrided Si the inhibitor reacts too slowly to stay, and on SiO₂ it is thinned by heat. On SiO₂ the inhibitor's own barrier is rough, as its top is no saddle. On SiO₂ heat removes a better-held molecule of the layer in very roughly 10^-2 s (C₃H₉OSi* + H* → C₃H₁₀OSi, +2.2 eV), but that uses up the acidic H, and so only thins it. What that leaves can differ from the calculated gap.", "without the inhibitor": "By r²SCAN+rVV10, on nitrided Si the precursor is taken up by reacting (N–H* + MoCl₅ → N–MoCl₄* + HCl), at about 10^4 s⁻¹. On nitrided Si part of that reaction's way has no calculated top, so the rate may be too high. On nitrided Si the precursor also reacts and leaves again (Si–H* + MoCl₅ → Si–Cl* + MoHCl₄), at about 10^2 s⁻¹, which doesn't deposit its central atom but changes the face. On SiO₂ the precursor is taken up by reacting (O–H* + MoCl₅ → O–MoCl₄* + HCl), at about 10^2 s⁻¹. On SiO₂ that reaction may have an easier way than the one that is given, so the rate may be too low. Its calculated uptake is at least tenfold faster on nitrided Si by r²SCAN+rVV10, rev-vdW-DF2 and HSE06-D3(BJ), but within tenfold on the two by optB88-vdW. It's over 1 s⁻¹ on both by all 4 methods."}}}